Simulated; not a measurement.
{"formula": "Ag2ZnIn2S5", "space_group": "Cm", "property": "point defect", "of": {"defect": "F on S's site", "site": ["S", "2a", 0.7061, 0, 0.4747]}, "method": {"name": "r²SCAN supercell at one k-point, searched from several starting structures in PBEsol, corrected for its size, and set against HSE06's band edges", "program": "VASP 6.6.1, with our DFT code for the band edges and the permittivity, and pydefect 0.10.1 for the correction", "known_error": "Twenty donors' levels were 0.15 eV from measured ones on average, but the seven deeper than 0.1 eV were 0.4 off and the worst 1.4; formation energies were 0.5 eV off for Schottky and Frenkel pairs, nearly all in halides, and a like calculation of neutral oxygen vacancies was 0.8 eV off."}, "notes": ["F₂ is taken as no richer than at 1000 K and 1 bar, and all else is at 0 K.", "Only the nearest neighbours are listed, so longer bonds may be left out.", "The remaining notes are on the crystal's structure and ground state.", "r²SCAN puts Cu's and Ag's filled d levels too high, so such a compound's gap is typically 0.6 to 1.1 eV too narrow, and can close."], "caution": "Some of these results are doubtful; see the notes after them.", "values": {"host_band_gap_eV": 1.24, "stable_charges": [1, -1], "transition_levels": [{"charges": "+1/-1", "above_valence_band_eV": 0.99, "below_conduction_band_eV": 0.26}], "formation_energy_with_fermi_level_at_valence_band_top_eV": {"+1": 0.34, "-1": 2.31}, "formation_energy_with_fermi_level_in_mid_gap_eV": 0.96, "growth_for_these_energies": {"favours_the_defect": "most", "chemical_potentials_from_elements_at_0_K_eV": {"F": -3.43, "S": -0.69}, "in_equilibrium_with": ["the phases into which the crystal would decompose, in its place", "elemental Ag", "solid AgInS₂ from the Materials Project", "solid InF₃ from the Materials Project", "solid AgIn₅S₈ from the Materials Project"]}}, "structure": {"cell": {"a": 20.972, "b": 3.984, "c": 5.849, "beta": 106.12}, "sites": [["Ag", "2a", 0, 0, 0], ["Ag", "2a", 0.2118, 0, 0.206], ["Zn", "2a", 0.4117, 0, 0.4127], ["In", "2a", 0.6032, 0, 0.6118], ["In", "2a", 0.8092, 0, 0.8003], ["S", "2a", 0.1066, 0, 0.8678], ["S", "2a", 0.3167, 0, 0.067], ["S", "2a", 0.5033, 0, 0.2746], ["S", "2a", 0.7061, 0, 0.4747], ["S", "2a", 0.903, 0, 0.6209]], "relaxed_in": "r²SCAN", "starting_structure": "a calculated one, made by putting other elements into a structure from the Materials Project or the Crystallography Open Database and relaxing it with the learned potential PET-OMat"}, "ground_state": {"method": "r²SCAN", "program": "our DFT code", "energy_above_hull_meV_per_atom": 21, "magnetic_order": "none"}, "notes_on_the_results": {"notes": ["Charges from +1 to −1 were calculated, in a supercell of 50 atoms whose images lie 9.9 Å apart. There, at one mean-value k-point, away from Γ, VASP relaxed 13 defect structures with PBEsol, and then, with r²SCAN, the best at each charge that the defect held. A relaxation stops, often at its first step in the second functional, once it is predicted to gain under 4 meV more in the first or 8 meV in the second, and that gain is counted. One that runs out of steps may have up to 50 meV left. The size correction (after Kumagai and Oba) uses a static permittivity of 9.2 to 10.2 by axis. Of three sites it is on the one that is lowest at a charge of +1, by 0.32 and 0.45 eV in PBEsol. Its other charges were started only there, and on another site its levels may differ. Of the five sites that S has, only three were calculated.", "Aligned by the mean electrostatic potential, HSE06's valence-band top lies 0.47 eV below r²SCAN's, and its conduction-band bottom 0.17 eV above r²SCAN's, whose gap is 0.60 eV with the supercell's settings. Unless it is said below, a deep level stays put while those edges move, so its depth changes by that edge's shift.", "The level (+1/−1) takes more than one electron at once (negative U), and there the charge 0 lies 0.15 eV higher with its electron self-trapped (and its self-interaction taken out).", "At a charge of +1, it has 2 In at 2.14 to 2.20 Å, where S had 2 In at 2.45 to 2.50 Å and 2 Ag at 2.56 Å (of which 2 Ag are now 3.64 to 3.68 Å away), and lies 0.8 Å off the site. At a charge of −1, it has 1 In at 2.06 Å and 2 Ag at 2.49 Å, where S had 2 In at 2.45 to 2.50 Å and 2 Ag at 2.56 Å (of which 1 In is now 2.84 Å away), and lies 1.1 Å off the site, and one In atom has moved 0.7 Å towards the defect's site.", "These energies put the crystal 21 meV per atom above its competing phases of other formulas, which is within the functional's error, so it is taken as level with them, which narrows the chemical potentials' range or fixes them.", "These further numbers aren't settled. The distortion that traps the electron costs 0.75 eV, so that its light would peak at 0.38 eV.", "With the Fermi level at the valence-band top, the formation energy is 1.47 eV at a charge of 0. By these runs that charge is never stable."]}, "run_times": {"this_property": ["Our DFT code, r²SCAN single point (10 atoms, 40 k-points): 11 s on 4 vCPUs (Intel Xeon Platinum 8259CL).", "Our DFT code, HSE06 single point (10 atoms, 100 k-points): 4.2 min on 16 vCPUs (AMD EPYC).", "Our DFT code, r²SCAN single point with band energies (10 atoms, 100 k-points, bands at 4 k-points): 17 s on 4 vCPUs (AMD EPYC).", "Our DFT code, r²SCAN DFPT Γ-point phonons, permittivity and Born charges with their ground state (10 atoms, 160 k-points, further k-points of its own for the field's response): 12 min on 4 vCPUs (Intel Xeon Platinum 8124M).", "pydefect, finite-size charge corrections, 16 runs: 2 to 4 s each on 4 vCPUs, summing to 40 s.", "Its runs, timed or not, include those on the perfect crystal, and any on an element, but not those behind its hull of competing phases."]}}